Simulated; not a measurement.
{"formula": "Y2Cu2O2TeSe", "space_group": "P4mm", "property": "spin–orbit splittings at the band edges", "method": {"name": "r²SCAN with spin–orbit coupling", "program": "dft", "known_error": "In our tests on 11 semiconductors with no atom heavier than tellurium, r²SCAN's split-off energies were typically 5% under the measured ones (in Carrier and Wei, arXiv:cond-mat/0403409), while its gaps are usually too narrow, and its spin splittings have had only one test against measurement (Sakano et al., arXiv:1205.3005)."}, "notes": ["The bands, and so the gap, were made self-consistent with spin–orbit coupling, with no atom moved.", "The remaining notes are on the crystal's structure and ground state.", "r²SCAN puts Cu's and Ag's filled d levels too high, so such a compound's gap is typically 0.6 to 1.1 eV too narrow, and can close.", "With spin–orbit coupling a gap in r²SCAN is usually too narrow, so it needn't be nearer the real one than the gap without."], "values": {"r²SCAN_gap_without_the_coupling_eV": 1.57, "r²SCAN_gap_with_the_coupling_eV": 1.43, "valence_top_at": "Γ", "conduction_bottom_at": "Γ", "valence_spin_splitting_meV": 0, "valence_spin_splitting_coefficient_α_eV_Å": 0.05, "conduction_spin_splitting_meV": 0, "conduction_spin_splitting_coefficient_α_eV_Å": 0.14}, "structure": {"cell": {"a": 3.929, "c": 9.057}, "sites": [["Y", "1a", 0, 0, 0], ["Y", "1b", 0.5, 0.5, 0.241], ["Cu", "2c", 0.5, 0, 0.6492], ["O", "2c", 0.5, 0, 0.1207], ["Te", "1a", 0, 0, 0.4505], ["Se", "1b", 0.5, 0.5, 0.8176]], "relaxed_in": "r²SCAN", "starting_structure": "a calculated one from the Open Quantum Materials Database"}, "ground_state": {"method": "r²SCAN", "program": "dft", "energy_above_hull_meV_per_atom": 67, "magnetic_order": "none"}, "notes_on_the_results": {"notes": ["Without the coupling, neither edge is a threefold level that lies clear of the other bands, so no split-off energy is given.", "Spins at the valence edge: the band's two branches lie within 1 meV of each other. Near Γ they part by 2αk, with a linear coefficient α of 0.05 eV Å across [0 0 1] and next to nothing along it. The two branches carry next to no spin.", "Spins at the conduction edge: the band's two branches lie within 1 meV of each other. Near Γ they part by 2αk, with a linear coefficient α of 0.14 eV Å across [0 0 1] and next to nothing along it. The spins circle round the point at right angles to k, in Rashba's pattern. Their component along any one axis makes up at most 50% of their squared length, with each direction of k weighted by its splitting squared. Rashba's pattern makes up 100% of the spins' squared length, with the same weights."]}, "run_times": {"this_property": ["r²SCAN+SOC single point with band energies (8 atoms, 64 k-points, with a search for the band edges over many further k-points): 30 s on 16 vCPUs (AMD EPYC)."]}}